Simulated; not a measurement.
{"formula": "Eu2W3O12", "space_group": "C2/c", "property": "magnetic order and moments", "units": {"net spin moment": "μB per formula unit", "spin moment of Eu": "μB"}, "notes": ["An atom's calculated moment is the spin within a sphere whose radius is about 0.4 of its shortest bond. That isn't what is measured: in an ionic crystal it leaves out part of the ion's spin, a tenth in one test. So no difference from a measured moment is worked out.", "The measured volume is a single paper's, mostly at room temperature, and other papers' can differ from it by 1 or 2%.", "A ground state's magnetic order is among collinear orders.", "A ground state's net spin moment is of the spins alone.", "A ground state's spin moment of Eu is of the spin within an atomic sphere.", "A hybrid's magnetic order is among a few collinear orders from r²SCAN's search.", "The starting structure is a measured one from the Crystallography Open Database, with 34 atoms in the primitive cell.", "The ground states with a U are in PBE+U (U = 6.2 eV on W).", "Each ground state has the lowest of a few collinear magnetic orders, which needn't be the real crystal's.", "A method without structure_from relaxed the crystal itself. Its time sums all of its runs on this crystal, with any search of magnetic orders. A method with structure_from starts from that ground state, whose runs its time leaves out, and so does one with relaxed_again_from, which then relaxes the crystal by its own method. Runs on elements and free atoms, which many crystals share, are mostly left out too. Machines differ, so like runs' times can differ severalfold. K-points are counted before symmetry."], "notes_on_several_methods": [{"methods": ["LDA", "BLYP", "PBE", "PBEsol", "revPBE", "RPBE", "PBE+D3", "revPBE+D3"], "note": "The ground state's runs didn't search the filling of the open d or f shell, so a state of lower energy, perhaps with a gap, may have been missed."}], "calculated": {"the local density approximation": [{"method": "LDA", "program": "dft", "values": {"magnetic order": "ferromagnetic", "net spin moment": 12.0, "spin moment of Eu": 5.94}, "volume_above_measured_percent": -5.0, "vCPU_hours": 186, "longest_run": "LDA single point (136 atoms, 24 k-points, spin-polarised, light settings): 2.5 h on 32 vCPUs (Intel Xeon)"}], "GGAs": [{"method": "BLYP", "program": "dft", "qualified_as": {"magnetic order": "undecided"}, "values": {"magnetic order": "ferromagnetic", "net spin moment": 12.0, "spin moment of Eu": 6.02}, "volume_above_measured_percent": 9.9, "vCPU_hours": 12, "longest_run": "BLYP relaxation (34 atoms, 96 k-points, spin-polarised, 12 steps): 15 min on 16 vCPUs (Intel Xeon)"}, {"method": "PBE", "program": "dft", "qualified_as": {"magnetic order": "undecided"}, "values": {"magnetic order": "ferromagnetic", "net spin moment": 12.0, "spin moment of Eu": 6.01}, "volume_above_measured_percent": 5.5, "vCPU_hours": 11, "longest_run": "PBE relaxation (34 atoms, 96 k-points, spin-polarised, 12 steps): 12 min on 16 vCPUs (Intel Xeon)"}, {"method": "PBEsol", "program": "dft", "values": {"magnetic order": "ferromagnetic", "net spin moment": 12.0, "spin moment of Eu": 5.97}, "volume_above_measured_percent": 0.0, "vCPU_hours": 11, "longest_run": "PBEsol relaxation (34 atoms, 96 k-points, spin-polarised, 10 steps): 10 min on 16 vCPUs (Intel Xeon)"}, {"method": "revPBE", "program": "dft", "values": {"magnetic order": "ferromagnetic", "net spin moment": 12.0, "spin moment of Eu": 6.07}, "volume_above_measured_percent": 9.9, "vCPU_hours": 73, "longest_run": "revPBE relaxation (136 atoms, 54 k-points, spin-polarised, 9 steps): 95 min on 32 vCPUs (Intel Xeon)"}, {"method": "RPBE", "program": "dft", "values": {"magnetic order": "ferromagnetic", "net spin moment": 12.0, "spin moment of Eu": 6.09}, "volume_above_measured_percent": 11.6, "vCPU_hours": 123, "longest_run": "RPBE relaxation (136 atoms, 24 k-points, spin-polarised, 8 steps): 4.8 h on 16 vCPUs (AMD EPYC)"}], "GGAs with dispersion forces": [{"method": "PBE+D3", "program": "dft", "qualified_as": {"magnetic order": "undecided"}, "caution": "Some of these results are doubtful; see the notes after them.", "values": {"magnetic order": "ferromagnetic", "net spin moment": 12.0, "spin moment of Eu": 5.99}, "volume_above_measured_percent": 3.0, "vCPU_hours": 13, "longest_run": "PBE+D3 single point (68 atoms, 120 k-points, spin-polarised): 15 min on 16 vCPUs (Intel Xeon)", "notes_on_the_results": {"notes": ["D3's coefficients change steeply with this crystal's size, which may have given it a false cell, energy, modulus or magnetic order."]}}, {"method": "revPBE+D3", "program": "dft", "qualified_as": {"magnetic order": "undecided"}, "caution": "Some of these results are doubtful; see the notes after them.", "values": {"magnetic order": "ferromagnetic", "net spin moment": 12.0, "spin moment of Eu": 6.0}, "volume_above_measured_percent": 3.2, "vCPU_hours": 11, "longest_run": "revPBE+D3 relaxation (34 atoms, 96 k-points, spin-polarised, 17 steps): 11 min on 16 vCPUs (AMD EPYC)", "notes_on_the_results": {"notes": ["D3's coefficients change steeply with this crystal's size, which may have given it a false cell, energy, modulus or magnetic order."]}}], "meta-GGAs": [{"method": "r²SCAN", "program": "dft", "qualified_as": {"magnetic order": "undecided"}, "values": {"magnetic order": "ferromagnetic", "net spin moment": 12.0, "spin moment of Eu": 5.96}, "volume_above_measured_percent": 0.6, "vCPU_hours": 13, "longest_run": "r²SCAN relaxation (34 atoms, 45 k-points, spin-polarised, 10 steps): 7.8 min on 16 vCPUs (AMD EPYC)"}, {"method": "r²SCAN+D3", "program": "dft", "qualified_as": {"magnetic order": "undecided"}, "values": {"magnetic order": "ferromagnetic", "net spin moment": 12.0, "spin moment of Eu": 5.95}, "volume_above_measured_percent": -0.8, "vCPU_hours": 12, "longest_run": "r²SCAN+D3 relaxation (34 atoms, 45 k-points, spin-polarised, 12 steps): 6.2 min on 16 vCPUs (AMD EPYC)"}, {"method": "r²SCAN+D4", "program": "dft", "qualified_as": {"magnetic order": "undecided"}, "values": {"magnetic order": "ferromagnetic", "net spin moment": 12.0, "spin moment of Eu": 5.95}, "volume_above_measured_percent": -0.6, "vCPU_hours": 59, "longest_run": "r²SCAN+D4 single point (136 atoms, 30 k-points, spin-polarised): 58 min on 32 vCPUs (AMD EPYC)"}, {"method": "r²SCAN+rVV10", "program": "dft", "qualified_as": {"magnetic order": "undecided"}, "values": {"magnetic order": "ferromagnetic", "net spin moment": 12.0, "spin moment of Eu": 5.94}, "volume_above_measured_percent": -1.4, "vCPU_hours": 15, "longest_run": "r²SCAN+rVV10 relaxation (34 atoms, 45 k-points, spin-polarised, 11 steps): 8.6 min on 16 vCPUs (AMD EPYC)"}], "functionals with a Hubbard U": [{"method": "PBE+U", "program": "dft", "values": {"magnetic order": "ferromagnetic", "net spin moment": 12.0, "spin moment of Eu": 6.01}, "volume_above_measured_percent": 5.6, "vCPU_hours": 12, "longest_run": "PBE+U relaxation (34 atoms, 96 k-points, spin-polarised, 8 steps): 12 min on 16 vCPUs (Intel Xeon)"}], "hybrid functionals": [{"method": "B3LYP", "program": "dft", "qualified_as": {"magnetic order": "undecided"}, "values": {"magnetic order": "ferromagnetic", "net spin moment": 12.0, "spin moment of Eu": 5.9}, "volume_above_measured_percent": 5.1, "vCPU_hours": 243, "longest_run": "B3LYP relaxation (68 atoms, 4 k-points, spin-polarised, 10 steps): 4.8 h on 32 vCPUs (AMD EPYC)"}, {"method": "HSE06", "program": "dft", "qualified_as": {"magnetic order": "undecided"}, "values": {"magnetic order": "ferromagnetic", "net spin moment": 12.0, "spin moment of Eu": 5.9}, "volume_above_measured_percent": 1.6, "vCPU_hours": 215, "longest_run": "HSE06 relaxation (68 atoms, 4 k-points, spin-polarised, 8 steps): 3.8 h on 32 vCPUs (Intel Xeon)"}, {"method": "HSE06+D3", "program": "dft", "qualified_as": {"magnetic order": "undecided"}, "caution": "Some of these results are doubtful; see the notes after them.", "values": {"magnetic order": "ferromagnetic", "net spin moment": 12.0, "spin moment of Eu": 5.89}, "volume_above_measured_percent": -2.0, "vCPU_hours": 173, "longest_run": "HSE06+D3 relaxation (68 atoms, 4 k-points, spin-polarised, 8 steps): 3.1 h on 32 vCPUs (Intel Xeon)", "notes_on_the_results": {"notes": ["D3's coefficients change steeply with this crystal's size, which may have given it a false cell, energy, modulus or magnetic order."]}}, {"method": "HSEsol", "program": "dft", "qualified_as": {"magnetic order": "undecided"}, "values": {"magnetic order": "ferromagnetic", "net spin moment": 12.0, "spin moment of Eu": 5.89}, "volume_above_measured_percent": -1.9, "vCPU_hours": 163, "longest_run": "HSEsol relaxation (68 atoms, 4 k-points, spin-polarised, 10 steps): 2.6 h on 32 vCPUs (AMD EPYC)"}, {"method": "PBE0", "program": "dft", "qualified_as": {"magnetic order": "undecided"}, "values": {"magnetic order": "ferromagnetic", "net spin moment": 12.0, "spin moment of Eu": 5.9}, "volume_above_measured_percent": 1.5, "vCPU_hours": 275, "longest_run": "PBE0 relaxation (68 atoms, 4 k-points, spin-polarised, 8 steps): 3.7 h on 32 vCPUs (Intel Xeon)"}, {"method": "r²SCAN0", "program": "dft", "qualified_as": {"magnetic order": "undecided"}, "values": {"magnetic order": "ferromagnetic", "net spin moment": 12.0, "spin moment of Eu": 5.92}, "volume_above_measured_percent": -0.6, "vCPU_hours": 178, "longest_run": "r²SCAN0 relaxation (68 atoms, 4 k-points, spin-polarised, 9 steps): 2.3 h on 32 vCPUs (AMD EPYC)"}, {"method": "r²SCANh", "program": "dft", "qualified_as": {"magnetic order": "undecided"}, "values": {"magnetic order": "ferromagnetic", "net spin moment": 12.0, "spin moment of Eu": 5.92}, "volume_above_measured_percent": 0.0, "vCPU_hours": 96, "longest_run": "r²SCANh relaxation (34 atoms, 8 k-points, spin-polarised, 7 steps): 84 min on 16 vCPUs (Intel Xeon)"}]}}